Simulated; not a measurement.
{"formula": "LiPdGaF6", "space_group": "P-31c", "property": "magnetic ordering temperature, exchange couplings and magnons", "method": {"name": "r²SCAN fit to collinear orders' energies, with a classical Monte Carlo", "program": "The DFT code and UppASD 6.0.2", "known_error": "On insulators in our tests, it came within a quarter of the measured ordering temperature for 8 of 17, and was mostly too high."}, "notes": ["The couplings are from the energies of collinear orders, with the relaxed crystal held. 11 runs were made, in cells of up to 36 atoms. The k-meshes have 24 to 48 points.", "The magnons are from linear spin-wave theory without anisotropy.", "The Curie–Weiss temperature is much rougher than an ordering temperature, and can have the wrong sign where couplings compete.", "A coupling's neighbours are the number of such pairs that an atom of its first site has, on average.", "With the same couplings, quantum spins S would have mean-field and Curie–Weiss temperatures (S + 1)/S times as large as these classical ones.", "The remaining notes are on the crystal's structure and ground state.", "r²SCAN can choose the wrong magnetic order, or give one to a crystal that really has none."], "caution": "The crystal's structure or ground state is in some doubt; see the notes after the results.", "structure": {"cell": {"a": 5.056, "c": 9.228}, "sites": [["Li", "2c", "1/3", "2/3", 0.25], ["Pd", "2b", 0, 0, 0], ["Ga", "2d", "2/3", "1/3", 0.25], ["F", "12i", 0.0149, 0.3622, 0.6364]], "relaxed_in": "r²SCAN", "starting_structure": "a calculated one from the Materials Project"}, "values": {"neel_temperature_K": 25, "mean_field_temperature_K": 33, "curie_weiss_temperature_K": -33, "model_keeps_the_order": true, "magnon_bandwidth_meV": 8.5, "fastest_magnon_speed_km_per_s": 5.9, "slowest_magnon_speed_km_per_s": 4.6, "mean_spins_with_what_they_induce_μB": {"Pd": 2.0}, "chief_couplings": [{"pair": "Pd–Pd", "distance_Å": 4.61, "neighbours": 2, "spins": "opposed", "J_meV": -0.03}, {"pair": "Pd–Pd", "distance_Å": 5.06, "neighbours": 6, "spins": "parallel", "J_meV": 0.01}, {"pair": "Pd–Pd", "distance_Å": 6.84, "neighbours": 6, "spins": "opposed", "J_meV": -1.4}, {"pair": "Pd–Pd", "distance_Å": 9.23, "neighbours": 2, "spins": "parallel", "J_meV": -0.01}]}, "ground_state": {"method": "r²SCAN", "program": "dft", "energy_above_hull_meV_per_atom": 0, "magnetic_order": "antiferromagnetic"}, "notes_on_the_results": {"notes": ["They are fitted to E = −Σ J e·e over pairs of unit vectors, so a positive J favours parallel spins. There are 4 couplings, out to 9.2 Å, which take in those of longer bonds. The fit has no separate term for 2 bonds within that reach. The fit misses the energies by 0.00 meV per spin, where those energies span 8.5 meV per spin.", "All of one atom's couplings add up to: Pd +8.50 meV. In such a sum each counts as positive where it favours this order. In the model, parallel spins lie 8.5 meV per spin above this order, with the structure held.", "In the model this order is stable against every small turn, so no spiral, canting or other order lies lower.", "The remaining notes are on the crystal's structure and ground state.", "Without a U, the gap in r²SCAN of a compound with moments on an open d shell can be several times too narrow."]}, "run_times": {"this_property": ["r²SCAN single point, 2 runs (18 atoms, 48 k-points, spin-polarised): 10 to 12 s each on 4 vCPUs (AMD EPYC).", "r²SCAN single point, 9 runs (36 atoms, spin-polarised): from 9 s to 16 s (both of those: 24 k-points) on 16 vCPUs (AMD EPYC), summing to 1.8 min.", "UppASD, classical Heisenberg Monte Carlo temperature scan with the model's ground state and spin waves (2 spins and 16 couplings per cell, supercells of some thousands of spins): 14 s on 16 vCPUs (AMD EPYC).", "Together these used 33 vCPU-minutes."]}}